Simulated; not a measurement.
{"formula": "La2RuCu3Ga4", "space_group": "P-4m2", "property": "relaxed structure and formation energy", "method": {"name": "r²SCAN", "program": "dft", "known_error": "On alloys and other crystals with few anions or none in our tests, it missed measured formation enthalpies by 0.05 eV per atom and volumes by 1.5% on average. Its competing phases and elements may have used any of our builds. Put on one zero, their energies agreed within 0.13 meV per atom in nine of ten, but about one magnetic run in fifty ended in another state."}, "notes": ["A learned potential took the relaxation's first steps, and DFT finished it. No distortion of lower symmetry was looked for, except any that an order of spins or orbitals brings, so the crystal may be unstable against one.", "The hull is built from a list of measured and predicted phases of these elements, in the same method. Most of those were relaxed by a learned potential and then loosely by DFT, which in a few left the potential's cell as it was.", "In our tests the cohesive energies of 22 transition metals missed by 0.4 eV per atom on average, and a compound carries its elements' errors in proportion.", "The states at the Fermi level are averaged over about 0.1 eV.", "A label such as Cu1 counts that element's sites, in the structure's order.", "The formation energy is relative to double hcp La, hcp Ru, fcc Cu and α-Ga.", "Our list of phases has no other structure of this formula, so none was compared."], "values": {"formation_energy_eV_per_atom": -0.476, "energy_above_hull_meV_per_atom": 27, "cohesive_energy_eV_per_atom": 4.2, "band_gap_eV": 0.0, "states_at_fermi_level_per_eV_per_atom": 0.51, "unenhanced_sommerfeld_coefficient_mJ_per_K2_per_mol_of_atoms": 1.2, "density_g_per_cm3": 7.68, "volume_Å3_per_atom": 18.34, "magnetic_order": "none", "dimensions_of_bonding": 3, "is_polar": false, "nearest_neighbours_Å": {"Cu–Ga": 2.48, "Ru–Ga": 2.48, "La–Cu": 3.23}, "neighbours": {"La": "6 Cu (4 at 3.23 and 2 at 3.33 Å), 8 Ga (4 at 3.24 and 4 at 3.33 Å) and 2 Ru at 3.33 Å", "Ru": "4 Ga at 2.48 Å, 4 Cu at 2.98 Å and 4 La at 3.33 Å [distorted cuboctahedron]", "Cu1": "4 Ga at 2.48 Å, 4 Ru at 2.98 Å and 4 La at 3.33 Å [distorted cuboctahedron]", "Cu2": "5 Ga (4 at 2.50 and 1 at 2.51 Å) and 4 La at 3.23 Å", "Ga1 and Ga2": "4 Cu at 2.50 Å, 4 Ga at 2.98 Å and 4 La at 3.33 Å [distorted cuboctahedron]", "Ga3": "2 Ru at 2.48 Å, 3 Cu (2 at 2.48 and 1 at 2.51 Å) and 4 La at 3.24 Å"}, "lowest_mixture_of_other_formulas": [{"formula": "LaRuGa2", "space_group": "Pnma", "share_of_atoms": 0.4, "formation_energy_eV_per_atom": -0.643, "structure_is_from": "OQMD"}, {"formula": "LaGa2", "space_group": "P6/mmm", "share_of_atoms": 0.3, "formation_energy_eV_per_atom": -0.819, "structure_is_from": "the Materials Project"}, {"formula": "Cu", "share_of_atoms": 0.3}], "energy_above_that_mixture_meV_per_atom": 27}, "structure": {"cell": {"a": 4.22, "c": 10.294}, "sites": [["La", "2g", 0, 0.5, 0.2503], ["Ru", "1a", 0, 0, 0], ["Cu", "1b", 0.5, 0.5, 0], ["Cu", "2g", 0, 0.5, 0.6296], ["Ga", "1c", 0.5, 0.5, 0.5], ["Ga", "1d", 0, 0, 0.5], ["Ga", "2g", 0, 0.5, 0.8732]], "relaxed_in": "r²SCAN", "before_relaxation": {"source": "a calculated one from the Alexandria database", "space_group": "P-4m2", "cell": {"a": 4.242, "c": 10.416}, "sites": [["La", "2g", 0, 0.5, 0.2481], ["Ru", "1a", 0, 0, 0], ["Cu", "1b", 0.5, 0.5, 0], ["Cu", "2g", 0, 0.5, 0.6316], ["Ga", "1c", 0.5, 0.5, 0.5], ["Ga", "1d", 0, 0, 0.5], ["Ga", "2g", 0, 0.5, 0.8721]]}}, "notes_on_the_results": {"notes": ["No lower state came from starting with parallel or opposed spins."]}, "run_times": {"relaxation_and_ground_state": ["The learned potential PET-MAD, first guess at the structure, which DFT may not use (10 atoms): 11 s on 4 vCPUs (Intel Xeon).", "r²SCAN single point, 8 runs (10 atoms): from 12 s (196 k-points, light settings) to 29 s (486 k-points) on 4 vCPUs (AMD EPYC), summing to 2.7 min.", "r²SCAN single point, 3 runs (20 atoms, spin-polarised, light settings): from 20 s (100 k-points) to 68 s (128 k-points) on 16 vCPUs, summing to 1.8 min.", "r²SCAN relaxation, 2 runs (10 atoms, 5 steps): 12 s (216 k-points) and 14 s (486 k-points) on 16 vCPUs (AMD EPYC).", "r²SCAN single point with band energies (10 atoms, 256 k-points, bands at 126 k-points): 25 s on 16 vCPUs (Intel Xeon).", "Together these used 54 vCPU-minutes."]}}